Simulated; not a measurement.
{"formula": "Rb2Ba3US6", "space_group": "C2/m", "property": "relaxed structure and formation energy", "method": {"name": "r²SCAN+rVV10", "program": "dft", "known_error": "On compounds of Pa to Cm in our tests, with or without rVV10, it missed over 50 measured formation enthalpies by 0.07 to 0.08 eV per atom and 147 volumes by 2.2% on average. Its competing phases and elements may have used any of our builds. Put on one zero, their energies agreed within 0.13 meV per atom in nine of ten, but about one magnetic run in fifty ended in another state."}, "notes": ["A learned potential took the relaxation's first steps, and DFT finished it. No distortion of lower symmetry was looked for, except any that an order of spins or orbitals brings, so the crystal may be unstable against one.", "The values with spin–orbit coupling rest on a further run, with no atom moved and the spins started along c. All the others leave it out. With Pa to Cm we haven't tested the coupling's effect on the formation energy against measurement, and it can differ much between functionals and between programs.", "The hull is built from a list of measured and predicted phases of these elements, in the same method. Most of those were relaxed by a learned potential and then loosely by DFT, which in a few left the potential's cell as it was.", "In our tests the cohesive energies of Th to Cm missed by up to 1 eV per atom.", "A label such as Ba1 counts that element's sites, in the structure's order.", "The formation energy is relative to bcc Rb, bcc Ba, α-U and orthorhombic S₈.", "Our list of phases has no other structure of this formula, so none was compared.", "A partly filled 5f shell has several states in r²SCAN, and a calculation can end in one that is up to 0.1 eV per atom above the lowest, with another gap and another ranking of the magnetic orders.", "The moments on uranium are the spins alone, without the orbital moment, which opposes the spin and is usually as large or larger. The real moments on uranium, and their order, may be quite different, or they may vanish.", "Uranium has no stable isotope, so this crystal is radioactive.", "Its gap is called direct or indirect in the zone of the magnetic cell, which is twice as large as the crystal's primitive cell and folds its bands. r²SCAN puts the filled 5f levels of uranium too high and the empty ones too low, so the real gap may be much wider than r²SCAN's.", "r²SCAN+rVV10 can choose the wrong magnetic order, or give one to a crystal that really has none."], "caution": "Some of these results are doubtful; see the notes after them.", "structure": {"cell": {"a": 7.896, "b": 13.532, "c": 7.455, "beta": 110.89}, "sites": [["Rb", "4g", 0, 0.165, 0], ["Ba", "2c", 0, 0, 0.5], ["Ba", "4h", 0, 0.3266, 0.5], ["U", "2b", 0, 0.5, 0], ["S", "4i", 0.2998, 0, 0.2337], ["S", "8j", 0.2234, 0.3548, 0.2395]], "relaxed_in": "r²SCAN+rVV10", "before_relaxation": {"source": "a calculated one from the Alexandria database", "space_group": "C2/m", "cell": {"a": 7.992, "b": 13.655, "c": 7.558, "beta": 110.97}, "sites": [["Rb", "4g", 0, 0.1654, 0], ["Ba", "2c", 0, 0, 0.5], ["Ba", "4h", 0, 0.3302, 0.5], ["U", "2b", 0, 0.5, 0], ["S", "4i", 0.3004, 0, 0.2313], ["S", "8j", 0.2208, 0.3575, 0.2382]]}}, "values": {"formation_energy_eV_per_atom": -2.024, "energy_above_hull_meV_per_atom": 53, "cohesive_energy_eV_per_atom": 4.76, "band_gap_eV": 0.91, "gap_is_direct": true, "least_direct_gap_eV": 0.91, "density_g_per_cm3": 4.52, "volume_Å3_per_atom": 31.01, "magnetic_order": "antiferromagnetic", "kind_of_order_is_decided_in_this_method": false, "net_moment_μB_per_formula_unit": 0.0, "formation_energy_with_spin_orbit_eV_per_atom": -2.024, "band_gap_with_spin_orbit_eV": 0.83, "dimensions_of_bonding": 3, "is_polar": false, "nearest_neighbours_Å": {"U–S": 2.74, "Ba–S": 3.06, "Rb–S": 3.26}, "neighbours": {"Rb": "6 S (2 at 3.26, 2 at 3.27 and 2 at 3.29 Å) [RbS₆ octahedron, angles 75 to 99°]", "Ba1": "6 S (4 at 3.06 and 2 at 3.59 Å) [BaS₆ octahedron, uneven bonds, angles 80 to 100°]", "Ba2": "6 S (2 at 3.08, 2 at 3.12 and 2 at 3.40 Å) [BaS₆ octahedron, uneven bonds, angles 77 to 97°]", "U": "6 S (2 at 2.74 and 4 at 2.81 Å) [US₆ octahedron]", "S1": "1 U at 2.74 Å, 3 Ba (2 at 3.12 and 1 at 3.59 Å) and 2 Rb at 3.27 Å", "S2": "1 U at 2.81 Å, 3 Ba (1 at 3.06, 1 at 3.08 and 1 at 3.40 Å) and 2 Rb at 3.26 and 3.29 Å"}, "lowest_mixture_of_other_formulas": [{"formula": "BaS", "space_group": "Fm-3m", "share_of_atoms": 0.5, "formation_energy_eV_per_atom": -2.448, "structure_is_from": "the Materials Project"}, {"formula": "Rb2US3", "space_group": "C2/m", "share_of_atoms": 0.5, "formation_energy_eV_per_atom": -1.705, "structure_is_by_analogy": true}], "energy_above_that_mixture_meV_per_atom": 53}, "notes_on_the_results": {"notes": ["Through its 6 S, each Ba shares edges with 6 Ba and 2 U, and corners with 2 U. Through its 6 S, U shares edges with 6 Ba, and corners with 6 Ba. That count leaves out Rb.", "The magnetic order is undecided, since the orders that were compared may have ended in different structures or states.", "In its magnetic order, a distortion shifts atoms by up to 0.01 Å, which is averaged out in the structure that is given."]}, "run_times": {"relaxation_and_ground_state": ["The learned potential PET-OMat, first guess at the structure, which DFT may not use (12 atoms): 11 s on 4 vCPUs (AMD EPYC).", "r²SCAN+rVV10 single point, 2 runs (12 atoms): 20 s (3×3×3 k-mesh, spin-polarised) and 25 s (60 k-points, light settings) on 4 vCPUs (Intel Xeon).", "r²SCAN+rVV10 single point, 12 runs (spin-polarised): from 10 s (12 atoms, 60 k-points, light settings) to 59 s (24 atoms, 90 k-points) on 16 vCPUs (Intel Xeon), summing to 5.8 min.", "r²SCAN+rVV10 relaxation, 4 runs (spin-polarised): from 1.7 min (12 atoms, 5×5×5 k-mesh, 2 steps) to 8.5 min (24 atoms, 90 k-points, 7 steps) on 16 vCPUs, summing to 16 min.", "r²SCAN+rVV10 single point with band energies, 4 runs (24 atoms, spin-polarised): from 49 s (24 k-points, bands at 11 k-points) to 3.0 min (90 k-points, bands at 15 k-points) on 16 vCPUs (Intel Xeon), summing to 7.2 min.", "r²SCAN+rVV10+SOC single point with band energies (24 atoms, 24 k-points, bands at 11 k-points): 63 s on 16 vCPUs (AMD EPYC).", "Together these used 8.2 vCPU-hours."]}}